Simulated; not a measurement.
{"formula": "TiFe3Si2", "space_group": "P-3m1", "property": "band gap", "method": {"name": "HSE06, without phonons or spin–orbit coupling, but for the values that name the coupling", "program": "dft", "known_error": "In our tests on eight compounds of Cr, Fe, Co or Ni without moments, HSE06's gap was always wider than the measured one, by 0.5 to 2.3 eV, about as much as it lay above plain r²SCAN's."}, "notes": ["The remaining notes are on the crystal's structure and ground state.", "r²SCAN puts the magnetic metals Cr, Fe and Co too low in energy beside many of their compounds, so one that has been made can seem unstable, most of all where that element is among its competing phases."], "values": {"band_gap_eV": 1.23, "gap_type": "indirect", "valence_top_at": "Γ", "conduction_bottom_at": "L", "least_direct_gap_eV": 1.27, "least_direct_gap_at": "Γ", "band_gap_with_spin_orbit_eV": 1.22}, "structure": {"cell": {"a": 3.945, "c": 9.678}, "sites": [["Ti", "2d", "1/3", "2/3", 0.1697], ["Fe", "2c", 0, 0, 0.2576], ["Fe", "2d", "1/3", "2/3", 0.4227], ["Fe", "2d", "1/3", "2/3", 0.9155], ["Si", "1a", 0, 0, 0], ["Si", "1b", 0, 0, 0.5], ["Si", "2d", "1/3", "2/3", 0.6653]], "relaxed_in": "r²SCAN", "starting_structure": "a guess, made by putting other elements into another crystal's structure, and relaxing or resizing it with learned potentials"}, "ground_state": {"method": "r²SCAN", "program": "dft", "energy_above_hull_meV_per_atom": 7, "band_gap_eV": 0.32, "magnetic_order": "none"}, "notes_on_the_results": {"notes": ["The gap with spin–orbit coupling is HSE06's, less the 0.01 eV that the coupling takes from the gap in r²SCAN on this structure."]}, "run_times": {"this_property": ["HSE06 single point with band energies (12 atoms, 144 k-points, bands at 3 k-points): 36 s on 16 vCPUs (AMD EPYC).", "r²SCAN+SOC single point with band energies (12 atoms, 144 k-points, with a search for the band edges over many further k-points): 15 s on 16 vCPUs (AMD EPYC).", "Together these used 14 vCPU-minutes.", "Of these, the runs added for a study of the band edges with spin–orbit coupling (methods run: r²SCAN+SOC) used 4.0 vCPU-minutes.", "A calculation may also rest on runs that weren't added for it."]}}